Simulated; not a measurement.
{"formula": "TiW", "space_group": "P2_1/m", "property": "magnetic moments under pressure", "method": {"name": "r²SCAN, from cells of slightly less and more volume with the shape and atoms relaxed, at 0 K", "program": "dft", "known_error": "In our tests of r²SCAN on three strongly magnetic metals, the net moment's fall with pressure was within 12% of the measured one in two of them, but three times too small in YFe₂, and in 29 crystals whose d ln m/d ln V was 1 or more, another meta-GGA found no magnetic order in half, and typically differed by a factor of two in the rest."}, "notes": ["The values leave out spin–orbit coupling."], "caution": "The crystal's structure or ground state is in some doubt; see the notes after the results.", "values": {"log_moment_slope_with_log_volume": 5.29, "hydrostatic_bulk_modulus_GPa": 199}, "structure": {"cell": {"a": 2.747, "b": 4.503, "c": 5.299, "beta": 100.42}, "sites": [["Ti", "2e", 0.1435, 0.25, 0.3751], ["W", "2e", 0.6064, 0.25, 0.8809]], "relaxed_in": "r²SCAN", "starting_structure": "a calculated one from the Alexandria database"}, "ground_state": {"method": "r²SCAN", "program": "dft", "energy_above_hull_meV_per_atom": 48, "magnetic_order": "antiferromagnetic", "kind_of_order_is_decided_in_this_method": false}, "notes_on_the_results": {"notes": ["With 2% less and more volume (steps of 0.02 in ln V), and the shape and atoms relaxed, in the same magnetic order, the pressure changes by +4.13 and −3.82 GPa, which is a bulk modulus of 199 GPa. Each 1% of volume changes a by 0.27%, b by 0.31% and c by 0.41%, and the angles too.", "The integral of the spin density's size, which is 0.16 μB per atom, changes by −10.52% when squeezed and by +10.64% when stretched, so d ln m/d ln V is 5.29.", "The remaining notes are on the crystal's structure and ground state.", "The magnetic order is undecided, since the lowest states are too close to rank with confidence. DFT often gives a metal weak moments that the real one lacks, so this one's may not be real."]}, "run_times": {"this_property": ["r²SCAN relaxation in a fixed cell, 9 runs (4 atoms, 3,420 k-points, spin-polarised): from 50 s (1 step) to 2.3 min (5 steps) on 16 vCPUs (AMD EPYC), summing to 14 min."]}}